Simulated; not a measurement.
{"formula": "Ni7InSb2", "space_group": "I4/mmm", "property": "relaxed structure and formation energy", "method": {"name": "r²SCAN", "program": "dft", "known_error": "On compounds other than oxides and halides in our tests, it missed measured formation enthalpies by 0.06 eV per atom and volumes by 1.6% on average. Its competing phases and elements may have used any of our builds. Put on one zero, their energies agreed within 0.13 meV per atom in nine of ten, but about one magnetic run in fifty ended in another state."}, "notes": ["A learned potential took the relaxation's first steps, and DFT finished it. No distortion of lower symmetry was looked for, except any that an order of spins or orbitals brings, so the crystal may be unstable against one.", "The values with spin–orbit coupling rest on a further run, with no atom moved. All the others leave it out.", "The hull is built from a list of measured and predicted phases of these elements, in the same method. Most of those were relaxed by a learned potential and then loosely by DFT, which in a few left the potential's cell as it was.", "In our tests the cohesive energies of 22 transition metals missed by 0.4 eV per atom on average, and a compound carries its elements' errors in proportion.", "The states at the Fermi level are averaged over about 0.1 eV.", "A label such as Ni1 counts that element's sites, in the structure's order.", "Our list of phases has no other structure of this formula, so none was compared."], "values": {"formation_energy_eV_per_atom": -0.038, "energy_above_hull_meV_per_atom": 116, "cohesive_energy_eV_per_atom": 4.04, "band_gap_eV": 0.0, "states_at_fermi_level_per_eV_per_atom": 0.47, "unenhanced_sommerfeld_coefficient_mJ_per_K2_per_mol_of_atoms": 1.12, "density_g_per_cm3": 8.86, "volume_Å3_per_atom": 14.41, "magnetic_order": "none", "formation_energy_with_spin_orbit_eV_per_atom": -0.037, "band_gap_with_spin_orbit_eV": 0.0, "states_at_fermi_level_with_spin_orbit_per_eV_per_atom": 0.48, "dimensions_of_bonding": 3, "is_polar": false, "nearest_neighbours_Å": {"Ni–Sb": 2.52, "Ni–In": 2.61, "Ni–Ni": 2.61}, "neighbours": {"Ni1": "8 Ni at 2.61 Å and 4 In at 2.61 Å [cuboctahedron]", "Ni2": "4 Sb at 2.53 Å and 4 Ni at 2.61 Å", "Ni3": "2 Sb at 2.52 Å, 6 Ni at 2.61 Å and 2 In at 2.61 Å", "In": "12 Ni at 2.61 Å [cuboctahedron]", "Sb": "8 Ni (4 at 2.52 and 4 at 2.53 Å) [distorted cube]"}, "shortest_distances_of_other_pairs_Å": {"In–In": 3.69, "Sb–Sb": 3.69}, "lowest_mixture_of_other_formulas": [{"formula": "Ni12In3Sb7", "space_group": "P1", "share_of_atoms": 0.619, "formation_energy_eV_per_atom": -0.235, "structure_is_from": "our own calculations"}, {"formula": "Ni", "share_of_atoms": 0.344}, {"formula": "Ni6In5Sb", "space_group": "P-6m2", "share_of_atoms": 0.037, "formation_energy_eV_per_atom": -0.24, "structure_is_from": "our own calculations"}], "energy_above_that_mixture_meV_per_atom": 116}, "structure": {"cell": {"a": 3.688, "c": 21.194}, "sites": [["Ni", "2a", 0, 0, 0], ["Ni", "4d", 0, 0.5, 0.25], ["Ni", "8g", 0, 0.5, 0.0869], ["In", "2b", 0, 0, 0.5], ["Sb", "4e", 0, 0, 0.168]], "relaxed_in": "r²SCAN", "before_relaxation": {"source": "a calculated one from the Alexandria database", "space_group": "I4/mmm", "cell": {"a": 3.721, "c": 21.496}, "sites": [["Ni", "2a", 0, 0, 0], ["Ni", "4d", 0, 0.5, 0.25], ["Ni", "8g", 0, 0.5, 0.0872], ["In", "2b", 0, 0, 0.5], ["Sb", "4e", 0, 0, 0.168]]}}, "notes_on_the_results": {"notes": ["The formation energy is relative to ferromagnetic fcc Ni, tetragonal In and rhombohedral Sb.", "No lower state came from starting with parallel spins."]}, "run_times": {"relaxation_and_ground_state": ["The learned potential PET-OMat, first guess at the structure, which DFT may not use (10 atoms): 7 s on 4 vCPUs (AMD EPYC).", "r²SCAN single point, 5 runs (10 atoms): from 14 s (72 k-points, spin-polarised) to 32 s (256 k-points, spin-polarised, light settings) on 4 vCPUs (Intel Xeon), summing to 1.9 min.", "r²SCAN relaxation (10 atoms, 256 k-points, 6 steps): 25 s on 4 vCPUs (Intel Xeon).", "r²SCAN relaxation (10 atoms, 675 k-points, 4 steps): 15 s on 16 vCPUs (Intel Xeon).", "r²SCAN single point with band energies (10 atoms, 324 k-points, bands at 157 k-points): 14 s on 16 vCPUs (Intel Xeon).", "r²SCAN single point with density of states (10 atoms, 144 k-points, 1,152-point k-mesh for the density of states): 29 s on 4 vCPUs (Intel Xeon).", "r²SCAN+SOC single point with density of states (10 atoms, 144 k-points, 1,152-point k-mesh for the density of states): 35 s on 16 vCPUs (Intel Xeon).", "Together these used 29 vCPU-minutes."]}}